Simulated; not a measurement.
{"material": "amorphous Ta₈₀Pb₂₀ oxide", "nominal_atomic_percent": {"O": 68.75, "Pb": 6.25, "Ta": 25.0}, "how_its_cells_were_made": "The learned potential PET-MAD-S 1.6 cooled 6 melts of about 96 atoms (starting temperature 4000 to 4500 K) at 87 to 98 K/ps, with its pressure corrected to DFT's, to 45% of their starting temperature, and then to 300 K in a few ps. VASP, in r²SCAN+rVV10 without spin, then relaxed each glass's atoms and volume at 0 K. Springs kept the hot anions from pairing. So fast a quench leaves more disorder than a real glass has, and the composition may really crystallise or unmix.", "cell": "Number 5 of 6. One cell's values scatter about the glass's.", "atoms_in_the_cell": {"O": 66, "Pb": 6, "Ta": 24}, "structure": {"method": "A learned potential's quench, last relaxed in r²SCAN+rVV10 by our DFT code.", "cubic_cell_side_angstrom": 11.329, "positions_angstrom": {"O": [[2.63, 0.09, 8.58], [3.49, 4.26, 10.06], [2.78, 8.86, 1.41], [0.25, 5.97, 9.1], [1.82, 4.47, 7.97], [10.2, 3.23, 4.07], [10.09, 1.13, 10.82], [0.96, 0.16, 1.93], [9.47, 0.28, 8.04], [6.85, 8.84, 8.41], [2.38, 6.88, 10.37], [5.38, 2.37, 11.09], [5.15, 8.16, 5.95], [7.4, 0.48, 0.43], [4.87, 2.23, 4.56], [0.65, 5.13, 5.28], [0.54, 10.14, 6.81], [6.87, 11.14, 5.8], [9.95, 6.75, 7.02], [3.41, 9.36, 10.18], [1.26, 2.23, 3.71], [1.44, 7.08, 6.72], [5.43, 7.31, 10.13], [5.03, 8.63, 3.41], [4.04, 5.72, 0.89], [3.76, 6.26, 7.98], [10.1, 9.8, 1.53], [3.8, 5.75, 5.52], [0.45, 3.54, 10.23], [8.43, 7.14, 9.27], [2.79, 6.87, 3.03], [6.12, 4.43, 1.49], [8.98, 9.31, 6.79], [3.48, 8.75, 7.79], [7.29, 6.82, 6.18], [9.25, 3.04, 9.16], [0.57, 7.59, 1.25], [4.0, 0.11, 0.17], [6.2, 5.98, 3.73], [0.95, 10.11, 11.01], [9.55, 5.09, 11.11], [8.66, 4.79, 2.44], [9.52, 10.93, 4.73], [9.28, 0.9, 2.12], [8.7, 1.91, 6.35], [7.63, 7.07, 0.48], [6.04, 9.78, 11.03], [3.55, 11.09, 3.48], [1.84, 1.47, 11.15], [4.86, 3.49, 7.27], [1.15, 9.39, 3.33], [10.74, 3.83, 6.94], [0.44, 1.47, 8.48], [8.4, 3.07, 0.68], [0.09, 1.55, 6.08], [2.52, 3.22, 5.58], [1.48, 5.18, 0.62], [8.63, 9.62, 10.7], [5.82, 0.41, 9.03], [3.15, 2.21, 2.25], [2.7, 0.6, 5.81], [2.77, 8.81, 5.09], [6.68, 4.81, 10.4], [10.99, 2.88, 1.39], [7.56, 2.34, 3.59], [7.78, 8.64, 4.0]], "Pb": [[4.35, 4.89, 3.18], [4.97, 10.66, 7.17], [7.46, 10.84, 3.42], [10.98, 8.86, 5.15], [6.83, 3.28, 5.55], [10.34, 7.25, 10.59]], "Ta": [[0.17, 5.72, 7.14], [8.22, 7.75, 7.47], [3.23, 1.6, 4.16], [1.34, 0.38, 7.11], [1.7, 4.91, 10.04], [6.36, 7.61, 4.54], [9.01, 2.8, 2.61], [0.4, 3.26, 5.12], [2.44, 6.79, 1.23], [7.1, 8.42, 10.35], [0.61, 9.49, 1.53], [2.48, 11.06, 10.42], [9.18, 11.19, 0.44], [10.11, 2.08, 7.78], [3.25, 9.24, 3.3], [1.35, 1.88, 1.59], [5.73, 0.44, 10.82], [3.36, 7.51, 6.33], [3.79, 7.71, 9.4], [7.82, 5.19, 0.81], [10.03, 3.17, 10.91], [3.41, 4.42, 6.87], [8.65, 11.23, 6.32], [5.14, 4.22, 11.15]]}}, "density": {"method": "The volume that VASP's r²SCAN+rVV10 gave after the learned potential's quench.", "known_error": "It was 4% from the measured density (root mean square) in 45 oxide glasses and dense films.", "g_per_cm3": 7.59}, "thermal_conductivity": {"method": "Calculated by the harmonic theory of Allen and Feldman, in r²SCAN+rVV10 without spin, by our plane-wave PAW DFT code. That relaxed the cell's atoms again at its volume, to 0.003 eV/Å, and found its force constants by perturbation theory, at 500 eV and Γ. They were interpolated to 4×4×4 wavevectors, with the long-ranged forces of the Born charges. A mode's diffusivity sums its couplings to the others by the heat flux, and we gave that sum's delta function a Gaussian's standard deviation of 1.1 meV, which is four spacings of the lower half of the modes. The modes have Bose–Einstein statistics, and the structure is frozen at every temperature. Anharmonicity, the long free paths of sound waves, any electrons' heat and a film's interfaces are left out.", "known_error": "It usually reads low, and it failed its check on films. For about 55 bulk oxide glasses at room temperature, it gave a median 0.8 of the measured value, and 0.65 to 1.1 for eight in ten. About a quarter of those were measured as diffusivities, which we multiplied by our own heat capacities. For 19 oxide and nitride films the median was 0.8 too, but that range was 0.5 to 1.6, and it predicted the changes between one laboratory's films no better than assuming none. In–Zn and In–Ga–Zn oxides read 0.45 to 0.75, and no oxide of Hf or Zr could be checked. Other temperatures are nearly unchecked, and the cold values can be much lower still, as Si₃N₄'s was at 100 K.", "cautions": ["Some of these results are doubtful; see the notes after them."], "at_300_k_w_per_m_k": 0.545, "along_x_y_and_z_at_300_k_w_per_m_k": [0.547, 0.565, 0.524], "by_temperature_w_per_m_k": {"100 K": 0.286, "150 K": 0.381, "200 K": 0.453, "250 K": 0.506, "300 K": 0.545, "400 K": 0.597, "500 K": 0.626, "600 K": 0.645}, "notes_on_the_results": {"cautions": ["In this cell, some interpolated modes away from Γ are imaginary, and are left out."]}}, "dielectric_response": {"method": "Perturbation theory in r²SCAN+rVV10 by our DFT code, on a shifted 2×2×2 mesh, with the ions' part from the harmonic modes at Γ. One soft mode can dominate that part in a cell.", "known_error": "These weren't themselves checked against measurements. In 356 oxide cells both constants were a median 2% above those of a method in VASP, whose static constant erred by about 25% against measured oxides. That one was 1.6 to 1.8 times too high for five of nine films with much La or Zr, and only 0.4 to 0.6 of the four highest measured constants, those of Nb₂O₅, SrTa₂O₆, LaLuO₃ and a bismuth borate.", "electronic_dielectric_constant": 4.19, "static_dielectric_constant": 23.4, "mean_born_charges_e": {"O": -2.44, "Pb": 3.31, "Ta": 5.89}}, "run_times": ["r²SCAN+rVV10 relaxation, perturbation theory with a field and Allen–Feldman sums in our DFT code (96 atoms): 644 s on 16 vCPUs (AMD EPYC)."]}